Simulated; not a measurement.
{"formula": "Rb2Mo(O2)4", "space_group": "P2_1/c", "property": "orbital make-up of the electronic states", "method": {"name": "r²SCAN, with Löwdin's projections of the states", "program": "our DFT code", "known_error": "In our tests on 61 crystals, our DFT code and VASP agreed within 0.05 eV on a centre and 1 point on a share nine times in ten, but another choice of orbitals often changes a share by 10 to 60% of itself, and typically moves a centre by 0.1 eV, or by 0.3 for an early metal's d and 0.7 for a metal's p."}, "notes": ["Our DFT code projects the states on free atoms' orbitals, made orthogonal by Löwdin's method, and our own script averages over energy, so counts and shares are approximate.", "A shell's centre is the mean energy of the middle 80% of its filled states, over all its element's atoms, and its marks are the means around their 10% and 90% points. Its count includes its share of the bonds, so a formally empty shell has one too.", "What a shell has below the lowest energy that is counted, as in the 2s bands of N, O and F, is left out, so its count can be short.", "Energies are from the valence-band top, and states are counted down to −12 eV, or −17 for Rb 4p. A shell may have gaps between its marks, so its centre is a mean and needn't be a level. Weight in a distant band can pull a mark far out, and the centre too.", "The shares of the highest filled and the lowest empty state are means over any states that are degenerate with them. Those within 0.3 eV can differ, since a flatter band nearby can outweigh that state.", "The rest of the states lies in shells that aren't named, such as most elements' outer s, or in no orbital, as between the atoms. Most metals' empty p shells aren't projected on, so their neighbours' counts and shares take in part of that weight.", "These states are calculated without spin–orbit coupling, which would split Rb 4p.", "The remaining notes are on the crystal's structure and ground state.", "The gap in r²SCAN is typically 20 to 30% too narrow, by our tests."], "values": {"filled_shells": {"Rb 4p": {"electrons_per_atom": 6.0, "centre_eV": -9.3, "lower_mark_eV": -9.4, "upper_mark_eV": -8.8}, "Mo 4d": {"electrons_per_atom": 3.2, "centre_eV": -4.48, "lower_mark_eV": -6.3, "upper_mark_eV": -2.0}, "O 2p": {"electrons_per_atom": 4.3, "centre_eV": -3.64, "lower_mark_eV": -6.2, "upper_mark_eV": -0.2}}, "shares_within_0.3_eV_of_the_valence_band_top_percent": {"O 2p": 97, "Mo 4d": 1, "the rest": 1}, "shares_within_0.3_eV_of_the_conduction_band_bottom_percent": {"Mo 4d": 65, "O 2p": 30, "the rest": 5}, "shares_of_the_highest_filled_state_percent": {"O 2p": 96, "Mo 4d": 3, "the rest": 1}, "shares_of_the_lowest_empty_state_percent": {"Mo 4d": 64, "O 2p": 28, "the rest": 8}}, "structure": {"cell": {"a": 6.925, "b": 8.621, "c": 13.274, "beta": 116.52}, "sites": [["Rb", "4e", 0.0102, 0.0237, 0.2684], ["Rb", "4e", 0.3439, 0.1908, 0.0899], ["Mo", "4e", 0.3183, 0.7223, 0.0858], ["O", "4e", 0.0769, 0.697, 0.6098], ["O", "4e", 0.1456, 0.7375, 0.9213], ["O", "4e", 0.2078, 0.5114, 0.0827], ["O", "4e", 0.2772, 0.6236, 0.4688], ["O", "4e", 0.2818, 0.6211, 0.6831], ["O", "4e", 0.3617, 0.5588, 0.1959], ["O", "4e", 0.3694, 0.2323, 0.8404], ["O", "4e", 0.427, 0.1449, 0.4251]], "relaxed_in": "r²SCAN", "starting_structure": "a calculated one from the Materials Cloud three-dimensional crystals database, as copied in the data set Massive Atomic Diversity"}, "ground_state": {"method": "r²SCAN", "program": "our DFT code", "energy_above_hull_meV_per_atom": 277, "magnetic_order": "none"}, "notes_on_the_results": {"notes": ["The highest energy at which Rb 4p holds most of the states is −9.10 eV, and the next band begins 2.55 eV above that."]}, "run_times": {"this_property": ["Our DFT code, r²SCAN single point with density of states (44 atoms, 36 k-points, 280-point k-mesh for the density of states): 84 s on 16 vCPUs (AMD EPYC)."]}}